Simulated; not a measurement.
{"material": "amorphous Ti₅₃Ta₃₀Al₁₇ oxide", "family": "optical oxide films and glasses", "design": {"base": "Ti", "second": "Ta", "second_percent": 30, "third": "Al", "third_percent": 17, "fourth": null, "fourth_percent": 0}, "nominal_atomic_percent": {"Al": 5.55, "O": 67.37, "Ta": 9.79, "Ti": 17.29}, "method": "One cell of this glass, which learned potentials quenched from the melt and DFT then relaxed. One cell's values scatter about the glass's. Springs kept the hot anions from pairing. So fast a quench leaves more disorder than a real glass has, and the composition may really crystallise or unmix. VASP then calculated the cells in r²SCAN+rVV10 at one k-point, without spin. A cell counts as relaxed if no force is over 0.15 eV/Å. A learned potential proposes how the ions follow a strain or a field, and directions in which it slides are pinned. That can leave one cell's modulus a fifth too high. The moduli are Voigt's averages, an upper bound. Neighbours are counted within 1.32 times the cation's usual distance to its three nearest anions, and their means are over the cations. The mean bond length averages each kind of bond's median. The formation energy is from the elements' crystals and molecules, whose runs had their own cutoff and k-meshes, with no correction. The electrons' responses are plain r²SCAN's. The spectrum is of independent electrons on a finer mesh, with the empty bands raised by HSE06's shift. Tauc's line is fitted where α is 30,000 to 200,000 per cm, and no gap is given where it ends well below the cells' lowest transitions. The index is at 633 nm, from ε∞ in a finite field, with that spectrum's dispersion.", "check_against_measurements": {"summary": "Against measurements on dense films and bulk glasses of oxides and oxynitrides, this method's mean error, and its root-mean-square error in a change, were: density 1% low and 5% (45 cases); Young's modulus 18% low and 21% (29 cases); index 1% high and 3% (34 cases); dielectric constant κ 3% low and 37% (76 cases); Tauc gap 13% low and 23% (31 cases, and 1 with no value). Over amorphous materials of all sorts, they were 1% high and 2% for 50 bond lengths, and 1% high and 13% for 53 coordination numbers. No formation energy or thermal conductivity was compared.", "properties": {"density": {"bar": "met", "least_change_taken_as_resolved": "12%"}, "Young's modulus": {"bar": "missed, with an error in a change of 21% (23% among films), against a bar of 11% and 64% for predicting no change", "least_change_taken_as_resolved": "26%"}, "refractive index": {"bar": "missed, with an error in a change of 4.1% among films, against a bar of 3.5% and 19% for predicting no change", "least_change_taken_as_resolved": "7%"}, "dielectric constant κ": {"bar": "missed, with an error in a change of 37% (45% among films), against a bar of 15% and 90% for predicting no change", "least_change_taken_as_resolved": "57%"}, "Tauc gap": {"bar": "missed, with an error in a change of 23%, against a bar of 9% and 39% for predicting no change", "least_change_taken_as_resolved": "26%"}, "mean bond length": {"bar": "missed, with an error in a change of 2.7% among films, against a bar of 2% and 22% for predicting no change", "least_change_taken_as_resolved": "4%"}, "mean coordination number": {"bar": "missed, with an error in a change of 13% (15% among films), against a bar of 10% and 69% for predicting no change", "least_change_taken_as_resolved": "17%"}}}, "atoms_in_the_cell": {"Al": 5, "O": 66, "Ta": 9, "Ti": 18}, "density_g_per_cm3": 5.226, "youngs_modulus_gpa": 116.988, "mean_coordination": 5.469, "mean_bond_length_angstrom": 1.917, "formation_energy_ev_per_atom": -3.203, "static_dielectric_constant": 24.792, "refractive_index": 2.219, "tauc_gap_ev": 4.235, "bulk_modulus_gpa": 95.291, "shear_modulus_gpa": 45.156, "electronic_dielectric_constant": 4.678, "hse06_gap_between_levels_at_gamma_ev": 4.036, "failures": [], "structure_from_the_learned_potential": {"cubic_cell_side_angstrom": 10.553, "positions_angstrom": {"Al": [[8.662, 5.453, 0.566], [7.039, 3.159, 4.275], [7.511, 6.18, 8.615], [2.009, 0.028, 3.879], [3.015, 3.621, 1.315]], "O": [[8.268, 9.078, 5.264], [0.179, 5.874, 9.88], [4.862, 3.539, 0.394], [9.942, 5.643, 1.773], [4.202, 6.84, 3.756], [0.84, 3.071, 4.165], [2.76, 4.978, 0.111], [0.605, 0.429, 8.141], [5.402, 5.984, 0.772], [6.934, 7.601, 7.716], [2.678, 2.081, 0.59], [8.816, 5.501, 7.63], [6.728, 1.568, 5.065], [4.97, 5.793, 6.16], [4.403, 3.181, 5.26], [2.01, 2.739, 6.529], [4.003, 6.712, 8.746], [3.176, 1.282, 3.462], [7.798, 6.774, 10.308], [4.208, 0.57, 5.805], [2.646, 10.047, 10.244], [9.375, 8.229, 2.897], [8.116, 6.356, 5.065], [3.558, 1.197, 8.339], [3.092, 9.082, 3.806], [1.355, 8.377, 8.547], [7.491, 1.585, 0.373], [9.753, 7.846, 6.834], [6.129, 2.429, 2.822], [5.665, 2.083, 7.397], [2.472, 5.346, 4.84], [6.19, 4.726, 3.805], [3.729, 3.996, 8.308], [2.382, 7.447, 0.35], [7.435, 3.667, 6.101], [7.52, 4.565, 1.535], [1.049, 5.671, 7.299], [10.373, 5.36, 4.622], [1.238, 0.256, 5.431], [8.696, 3.604, 3.972], [5.593, 10.434, 3.483], [10.429, 8.661, 0.389], [4.929, 8.461, 0.033], [8.801, 4.24, 9.831], [3.96, 4.233, 2.71], [9.753, 2.839, 1.513], [6.27, 7.998, 2.572], [7.393, 9.485, 0.437], [1.516, 6.918, 2.634], [8.321, 0.245, 2.503], [6.217, 5.054, 8.787], [8.329, 1.702, 8.669], [1.448, 4.301, 1.953], [4.983, 0.6, 1.161], [9.994, 0.522, 0.109], [5.41, 8.552, 5.676], [5.636, 0.328, 9.377], [8.908, 9.492, 8.734], [4.18, 9.07, 7.999], [0.279, 3.01, 9.185], [6.992, 10.412, 7.32], [9.242, 1.267, 6.216], [0.78, 7.909, 5.024], [10.206, 3.685, 6.66], [0.712, 10.361, 2.716], [2.876, 7.531, 6.269]], "Ta": [[5.038, 0.107, 7.473], [5.038, 8.674, 3.868], [10.256, 3.988, 2.927], [4.42, 4.966, 4.5], [4.603, 5.048, 9.663], [9.37, 7.7, 4.695], [9.777, 9.813, 1.818], [9.357, 2.369, 10.21], [1.287, 6.011, 0.877]], "Ti": [[4.523, 7.336, 6.999], [3.282, 8.416, 9.725], [3.758, 0.934, 10.377], [1.187, 4.172, 5.601], [1.095, 7.468, 7.004], [0.516, 1.342, 6.61], [7.583, 1.799, 6.675], [8.133, 8.823, 7.127], [7.42, 0.186, 9.57], [5.807, 4.436, 1.803], [8.83, 4.794, 5.792], [0.111, 9.67, 9.372], [3.871, 2.666, 7.184], [6.62, 0.86, 1.884], [4.72, 1.447, 4.259], [6.414, 7.869, 0.745], [10.336, 4.663, 8.481], [2.303, 7.233, 4.134]]}}, "structure_relaxed_by_dft": {"cubic_cell_side_angstrom": 10.536, "positions_angstrom": {"Al": [[8.62, 5.433, 0.579], [7.026, 3.15, 4.279], [7.49, 6.184, 8.601], [1.996, 0.04, 3.844], [3.01, 3.623, 1.33]], "O": [[8.292, 9.021, 5.246], [0.24, 5.85, 9.824], [4.864, 3.535, 0.411], [9.924, 5.64, 1.751], [4.234, 6.868, 3.804], [0.812, 3.122, 4.18], [2.793, 4.999, 0.144], [0.595, 0.413, 8.103], [5.409, 5.984, 0.776], [6.881, 7.591, 7.706], [2.674, 2.104, 0.542], [8.798, 5.487, 7.644], [6.709, 1.548, 5.048], [4.993, 5.807, 6.184], [4.406, 3.199, 5.273], [2.005, 2.772, 6.524], [3.995, 6.694, 8.746], [3.137, 1.319, 3.414], [7.798, 6.759, 10.286], [4.139, 0.648, 5.782], [2.608, 10.045, 10.237], [9.351, 8.164, 2.891], [8.037, 6.348, 5.102], [3.545, 1.134, 8.287], [3.101, 9.096, 3.8], [1.372, 8.353, 8.539], [7.487, 1.554, 0.359], [9.75, 7.775, 6.827], [6.107, 2.434, 2.831], [5.664, 2.004, 7.381], [2.483, 5.36, 4.834], [6.191, 4.729, 3.812], [3.744, 3.942, 8.302], [2.377, 7.462, 0.378], [7.399, 3.642, 6.103], [7.525, 4.535, 1.578], [1.068, 5.634, 7.265], [10.32, 5.456, 4.641], [1.246, 0.302, 5.398], [8.68, 3.631, 3.998], [5.54, 10.457, 3.464], [10.383, 8.595, 0.37], [4.917, 8.461, 0.058], [8.805, 4.213, 9.847], [3.963, 4.246, 2.721], [9.74, 2.801, 1.526], [6.268, 8.026, 2.588], [7.395, 9.44, 0.412], [1.528, 6.896, 2.657], [8.273, 0.194, 2.485], [6.225, 5.036, 8.79], [8.302, 1.683, 8.641], [1.433, 4.293, 1.944], [4.983, 0.614, 1.107], [9.978, 0.492, 0.108], [5.364, 8.713, 5.753], [5.631, 0.251, 9.289], [8.908, 9.469, 8.689], [4.134, 9.051, 8.016], [0.263, 2.967, 9.128], [7.022, 10.372, 7.272], [9.239, 1.273, 6.184], [0.803, 7.936, 5.033], [10.175, 3.688, 6.633], [0.706, 10.301, 2.691], [2.891, 7.519, 6.268]], "Ta": [[5.058, 0.026, 7.356], [5.042, 8.703, 3.896], [10.217, 3.994, 2.903], [4.435, 4.989, 4.53], [4.591, 5.021, 9.634], [9.398, 7.601, 4.678], [9.744, 9.746, 1.8], [9.328, 2.343, 10.191], [1.287, 6.019, 0.879]], "Ti": [[4.546, 7.344, 7.033], [3.272, 8.421, 9.726], [3.742, 0.938, 10.32], [1.186, 4.206, 5.618], [1.12, 7.442, 7.0], [0.512, 1.367, 6.59], [7.572, 1.78, 6.662], [8.143, 8.774, 7.083], [7.407, 0.144, 9.517], [5.791, 4.449, 1.808], [8.774, 4.798, 5.795], [0.127, 9.651, 9.355], [3.858, 2.594, 7.17], [6.604, 0.867, 1.876], [4.676, 1.506, 4.221], [6.399, 7.849, 0.76], [10.326, 4.644, 8.467], [2.319, 7.248, 4.148]]}}, "run_times": ["melt and quench on the learned potential PET-MAD-S 1.6 (with VASP's single points, to correct its pressure), 6 runs (98 to 104 atoms): 6,230 to 6,889 s each on 4 vCPUs (AMD EPYC).", "r²SCAN+rVV10 relaxation in VASP, 6 runs (98 to 104 atoms): 602 to 1,978 s each on 16 vCPUs (AMD EPYC, Intel Xeon).", "r²SCAN response to a field in VASP, 4 runs (98 to 104 atoms): 1,147 to 2,300 s each on 16 vCPUs (AMD EPYC, Intel Xeon).", "r²SCAN+rVV10 force constants in VASP, 4 runs (98 to 104 atoms): 665 to 764 s each on 16 vCPUs (AMD EPYC).", "r²SCAN+rVV10 elastic constants in VASP, 6 runs (98 to 104 atoms): 1,020 to 4,353 s each on 16 vCPUs (AMD EPYC, Intel Xeon).", "HSE06 levels in VASP, 4 runs (98 to 104 atoms): 202 to 397 s each on 16 vCPUs (AMD EPYC).", "r²SCAN optical spectrum in VASP, 4 runs (98 to 104 atoms): 655 to 1,087 s each on 16 vCPUs (AMD EPYC)."]}